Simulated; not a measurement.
{"formula": "KCuS", "space_group": "Pnma", "property": "Seebeck coefficient against doping and temperature", "of": {"carriers": "holes"}, "method": {"name": "Boltzmann equation at a constant relaxation time, on HSE06's bands with spin–orbit coupling, as our own script fitted them to its levels and r²SCAN's", "program": "The DFT code and BoltzTraP2 26.3.1", "known_error": "In our only tests with gaps over 1 eV in r²SCAN, on three oxides and TiCoSb, whose gaps reach 2.2 eV, it fell short of all 14 measured coefficients, typically by a third. Our checks add no k-points between the lines that a note describes, so a value can occasionally be off by several times what they show, above all where many bands cross near an edge, as in a supercell."}, "notes": ["Each mass is that of one parabolic band with as many holes and the same conductivity or Seebeck coefficient.", "While one sign of carrier conducts, the coefficient depends on how the relaxation time changes with energy, and not on its length. The second set of values has scattering in proportion to the density of states, which in doped crystals missed measurements by more, nearly always falling short, and sometimes had the wrong sign.", "The highest power factor is sought among the dopings of 10¹⁷ to 10²¹ per cm³ that give the coefficient the carriers' own sign, and leave the Fermi level within 0.5 eV of the gap.", "Doping only moves the Fermi level in the static crystal's bands, which is crude at 10²¹ per cm³. Phonon drag and polarons are left out, and whether the crystal can be so doped or so heated isn't calculated.", "The remaining notes are on the crystal's structure and ground state.", "A real form can lie above another if it is made at high pressure or temperature. DFT can also misrank two forms, as r²SCAN puts rutile above anatase, and hcp Co above bcc.", "r²SCAN+rVV10 puts Cu's and Ag's filled d levels too high, so such a compound's gap is typically 0.6 to 1.1 eV too narrow, and can close."], "caution": "Some of these results are doubtful; see the notes after them.", "values": {"net_doping_per_cm3": [1e+18, 1e+19, 1e+20, 1e+21], "seebeck_coefficient_microvolt_per_K": {"300 K": [697, 498, 299, 93], "600 K": [732, 533, 334, 126], "900 K": [753, 554, 355, 151]}, "seebeck_coefficient_with_scattering_by_density_of_states_microvolt_per_K": {"300 K": [726, 527, 330, 127], "600 K": [755, 556, 356, 139], "900 K": [758, 560, 360, 145]}, "seebeck_coefficient_by_axis_microvolt_per_K": {"a": {"300 K": [null, null, null, null], "600 K": [null, null, null, null], "900 K": [null, null, null, null]}, "b": {"300 K": [698, 499, 300, 94], "600 K": [732, 533, 334, 125], "900 K": [752, 553, 354, 149]}, "c": {"300 K": [null, null, null, null], "600 K": [null, null, null, null], "900 K": [null, null, null, null]}}, "conductivity_over_relaxation_time_1e18_per_ohm_m_s": {"300 K": [0.026, 0.26, 2.6, 26], "600 K": [0.025, 0.25, 2.5, 24], "900 K": [0.023, 0.23, 2.3, 21]}, "conductivity_over_relaxation_time_by_axis_1e18_per_ohm_m_s": {"a": {"300 K": [null, null, null, null], "600 K": [null, null, null, null], "900 K": [null, null, null, null]}, "b": {"300 K": [0.079, 0.79, 7.8, 77], "600 K": [0.075, 0.75, 7.4, 71], "900 K": [0.068, 0.68, 6.7, 63]}, "c": {"300 K": [null, null, null, null], "600 K": [null, null, null, null], "900 K": [null, null, null, null]}}, "fermi_level_below_the_valence_band_top_eV": {"300 K": [-0.16, -0.1, -0.04, 0.05], "600 K": [-0.35, -0.23, -0.11, 0.04], "900 K": [-0.55, -0.37, -0.19, 0.02]}, "conductivity_mass_in_electron_masses": {"300 K": [1.1, 1.1, 1.1, 1.1], "600 K": [1.1, 1.1, 1.1, 1.2], "900 K": [1.2, 1.2, 1.2, 1.3]}, "seebeck_mass_in_electron_masses": {"300 K": [4.8, 4.8, 4.7, 3.3], "600 K": [3.2, 3.2, 3.1, 2.4], "900 K": [2.5, 2.5, 2.4, 2.0]}, "highest_power_factor_over_relaxation_time_1e10_W_per_m_K2_s": {"300 K": 33, "600 K": 45, "900 K": 51}, "doping_at_that_power_factor_per_cm3": {"300 K": 4e+20, "600 K": 5e+20, "900 K": 6e+20}, "seebeck_coefficient_at_that_power_factor_microvolt_per_K": {"300 K": 181, "600 K": 187, "900 K": 192}, "gap_of_these_bands_eV": 2.93}, "structure": {"cell": {"a": 10.629, "b": 5.224, "c": 6.179}, "sites": [["K", "4c", 0.1556, 0.25, 0.4791], ["Cu", "4a", 0, 0, 0], ["S", "4c", 0.4114, 0.25, 0.7278]], "relaxed_in": "r²SCAN+rVV10", "starting_structure": "a calculated one from the Materials Project"}, "ground_state": {"method": "r²SCAN+rVV10", "program": "dft", "energy_above_hull_meV_per_atom": 24, "magnetic_order": "none"}, "notes_on_the_results": {"notes": ["The bands are r²SCAN's, corrected by a fit to HSE06's own levels at 38 k-points. Near the edges the fit misses a point that is left out of it by about 4 meV, on average.", "The bands have a gap of 2.93 eV, against a gap of 1.91 eV in r²SCAN with spin–orbit coupling.", "Within 0.3 eV of their top, the valence bands have maxima at the zone-boundary point k = (0, 0, 0.5) (one valley, shared by 2 bands) and at the zone-boundary point k = (0, 0, 0.5) (one valley, shared by 2 bands, 0.24 eV lower). Here k is in the reciprocal axes of the conventional cell. Valleys with a barrier of under 15 meV between them count as one. Where two bands cross, the interpolation can make the crossing look like a valley.", "The sums count the calculated bands' states within 1.2 eV of the band edges, with BoltzTraP2's limit on the Fermi function's argument (fd._FD_XMAX) set to 60. For the second set, our script finds the mean squared velocity at each energy in bins of 0.005 meV, on up to eight randomly shifted k-meshes.", "BoltzTraP2 interpolated the bands from 327 k-points that symmetry leaves distinct, and misses further points near the edges by about 1 meV. The crystal's lattice planes lie up to 10.6 Å apart, so each k-point near a band edge was put on a line of 12 across the zone, at right angles to those planes. As a check, the sums were repeated with lines of half as many, and with a Fourier series that is smoother from one line to the next, each time with other random shifts. That changes the given tables of Seebeck coefficients and conductivities by 3% or less, with a coefficient's size taken as at least 86 μV/K and at most 500. The values along an axis are null wherever it conducts under 2% as well as the best, since the fit's errors of a few meV can exceed the bands' own dispersion along it.", "The values without an axis are for grains of all orientations side by side. It can conduct under 5% as well along a and along c as it does at best, so the coefficient there is of little use.", "The remaining notes are on the crystal's structure and ground state.", "Another structure of this formula, one from Alexandria in space group Cmcm, lies 12 meV per atom below the crystal."]}, "run_times": {"this_property": ["r²SCAN single point, 2 runs (12 atoms): 11 s (36 k-points) and 14 s (108 k-points) on 4 vCPUs (AMD EPYC).", "r²SCAN single point with band energies (12 atoms, 36 k-points, bands at 67 k-points): 7 s on 16 vCPUs (AMD EPYC).", "r²SCAN single point with band energies (12 atoms, 36 k-points, bands at 15 k-points): 12 s on 4 vCPUs (AMD EPYC).", "r²SCAN+SOC single point with band energies, 5 runs (12 atoms, 36 k-points): from 13 s (bands at 8 k-points) to 64 s (bands at 85 k-points) on 16 vCPUs, summing to 3.0 min.", "Gaussian-process model of a hybrid's correction to the bands, 3 runs: 1 to 2 s each on 4 vCPUs (AMD EPYC), summing to 5 s.", "HSE06+SOC single point with band energies, 3 runs (12 atoms, 18 k-points, light settings): from 45 s (bands at 9 k-points) to 1.7 min (bands at 12 k-points) on 32 vCPUs, summing to 3.2 min.", "r²SCAN+SOC single point with band energies (12 atoms, 36 k-points, bands at 85 k-points): 54 s on 16 vCPUs (Intel Xeon).", "BoltzTraP2, band interpolation and Boltzmann transport, 3 runs (12 atoms, 13 bands): from 13 s (276 irreducible k-points) to 16 s (327 irreducible k-points) on 4 vCPUs (AMD EPYC), summing to 43 s.", "BoltzTraP2, band interpolation and search for valleys (12 atoms, 13 bands, 248 irreducible k-points): 3 s on 4 vCPUs (AMD EPYC).", "Together these used 2.9 vCPU-hours."]}}